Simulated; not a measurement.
{"formula": "InAl2P3", "space_group": "Cc", "property": "band gap under pressure", "method": {"name": "r²SCAN, from cells of slightly less and more volume with the shape and atoms relaxed, at 0 K", "program": "dft", "known_error": "In our tests of r²SCAN on nine mostly stiff crystals without moments, the gap's dE/d ln V was on average 1.0 eV from the measured one and its dE/dP 7 meV per GPa, though a soft crystal's error per GPa can be many times that."}, "notes": ["The remaining notes are on the crystal's structure and ground state.", "The gap in r²SCAN is typically 20 to 30% too narrow, by our tests."], "structure": {"cell": {"a": 6.87, "b": 11.917, "c": 6.865, "beta": 109.34}, "sites": [["In", "4a", 0, 0.0863, 0], ["Al", "4a", 0.0002, 0.4172, 1], ["Al", "4a", 0.0006, 0.2535, 0.5005], ["P", "4a", 0.1067, 0.4179, 0.3673], ["P", "4a", 0.1331, 0.2609, 0.869], ["P", "4a", 0.137, 0.093, 0.3906]], "relaxed_in": "r²SCAN", "starting_structure": "a calculated one from the Alexandria database"}, "values": {"gap_slope_with_pressure_meV_per_GPa": -18.4, "gap_slope_with_log_volume_eV": 1.52, "least_direct_gap_slope_with_log_volume_eV": 1.6, "hydrostatic_bulk_modulus_GPa": 82.7}, "ground_state": {"method": "r²SCAN", "program": "dft", "energy_above_hull_meV_per_atom": 3, "band_gap_eV": 1.96, "magnetic_order": "none"}, "notes_on_the_results": {"notes": ["With 2% less and more volume (steps of 0.02 in ln V), and the shape and atoms relaxed, the pressure changes by +1.72 and −1.59 GPa, which is a bulk modulus of 82.7 GPa. Each 1% of volume changes a by 0.33%, b by 0.34% and c by 0.33%, and the angles too.", "The r²SCAN gap changes by −31 meV when squeezed and by +30 meV when stretched, so dE/d ln V is 1.52 eV and dE/dP is −18.4 meV per GPa.", "The least direct gap changes by −33 meV when squeezed and by +31 meV when stretched, so its dE/d ln V is 1.60 eV and its dE/dP is −19.3 meV per GPa."]}, "run_times": {"this_property": ["r²SCAN relaxation in a fixed cell, 7 runs (12 atoms, 160 k-points): from 9 s (2 steps) to 35 s (4 steps) on 16 vCPUs, summing to 2.2 min.", "r²SCAN single point with band energies, 3 runs (12 atoms, 36 k-points, bands at 44 k-points): 11 to 28 s each on 4 vCPUs (AMD EPYC), summing to 51 s.", "Together these used 39 vCPU-minutes."]}}